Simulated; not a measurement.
{"series": "one dangling bond's passivants (at H100, a dangling bond on Ge, backed by two O and one Ge) in a stack of GeO₂ on Ge(001) (model 2), by the passivant", "what_changes": "the passivant", "about": "These values are gathered from the members' own records, and the series may have further members that aren't given here. A pair of members is compared in the methods that have both. The methods disagree on it if two put it in opposite orders, each by more than any stated margin, and it's otherwise too close to tell if one is within that margin. Signs are counted likewise. A percentage is null where the mean size is within the margin. Agreement between methods doesn't show that they're right.", "quantities": [{"quantity": "the energy that passivation takes up, in eV, with atoms exchanged with their elements and the Fermi level at mid-gap in Ge", "methods_and_checks": ["Plane-wave PAW DFT, with waves that fade out about a cutoff of 510 eV and end at 561, the one k-point (¼, ¼, ¼) and 0.01 eV of Gaussian smearing. The meta-GGA r²SCAN and the screened hybrid HSE06 each relaxed all the atoms, at a fixed lattice. The learned potential PET-MAD proposed the forms. Each defect is in its lowest held charge, and a group such as OH is whole unless a note says otherwise. A layer's band edges are calculated apart, in the same functional on a k-mesh, and lined up by the potential at its inner atoms. They are the bulk material's, and lack a thin layer's confinement, though a monolayer's are those of the lone sheet. A crystal's have r²SCAN's shift from spin–orbit coupling, which nothing else has, and a glass's lie in the tails of its bands. Against 10 measured activation energies of H₂'s reaction with dangling bonds and of the H's loss, with zero-point terms, HSE06 was 0.35 eV off on average (16% of their size). That missed our marks, but beat predicting no change between like cases. The others' mean misses were: HISS 0.36 eV (17%), r²SCAN 0.39 eV (18%). At the Si and Ge of a channel, its barriers counted from H₂ in the gas were on average 0.33 eV too low (21%), and its energies to free an H atom 0.48 eV too high (18%). Some of the measured barriers count from H₂ dissolved in the oxide, which could move that first error by 0.1 eV (6%) either way. Those are all in Si, SiGe, SiC or SiO₂, and no other material's, passivant's or step's energy was checked. r²SCAN's anharmonic X–H stretches were on average 2.6% from 12 measured ones, some of them on free surfaces. That failed our check, as it did no better between like cases than predicting no change. Against 10 measured levels of dangling bonds at Si and SiC under SiO₂, HSE06 was 0.58 eV off on average (28% of the gap). That failed our check, as it did no better between like cases than predicting no change. On Si its +1/0 levels were on average 0.31 eV too low (28%), and its 0/−1 levels 0.13 eV too high (12%). On SiC those of a C adatom over a second-layer C, which may not be the measured centre, were 2.01 eV too high (62%). Against 46 measured levels of main-group defects in bulk crystals, placed in the middle of such stacks' channels, HSE06 gave a value for 43, and was 0.13 eV off on average (7% of the gap). That missed our marks, but beat predicting no change between like cases. Against 24 measured levels of transition metals placed likewise, HSE06 was 0.18 eV off on average (13% of the gap). That passed our check. Against 9 measured levels in insulators, which are less surely assigned, HSE06 gave a value for 7, and was 0.54 eV off on average (8% of the insulator's calculated gap), mostly too low. That missed our marks, but beat predicting no change between like cases. Against 36 measured valence offsets at insulators, HSE06 was 0.73 eV off on average (36% of their size), mostly too low. That missed our marks, but beat predicting no change between like cases. HSE06's isotropic hyperfine couplings were a median of 22% from 9 measured ones. That missed our marks, but beat predicting no change between like cases. For GeO₂ on Ge(001) (model 2), the HSE06 barrier for holes from Ge into amorphous GeO₂, as a mean over its interfaces, is 0.71 eV (18%) under the median of 3 laboratories' measurements, which span 0.9 eV. "], "members": [{"member": "B in place of the Ge", "note": "At mid-gap HSE06 has the charge +1 when bare, and 0 with the passivant. With the passivant: In r²SCAN charge +2 lies 1.00 eV lower, by its relaxation alone, once the defect has moved to a site nearby, which isn't counted here. With the passivant: In r²SCAN charge +1 lies 1.01 eV lower, by its relaxation alone, once the defect has moved to a site nearby, which isn't counted here.", "HSE06": -2.12, "HISS": -2.25, "r²SCAN": -2.04}, {"member": "Cl", "note": "At mid-gap HSE06 has the charge +1 when bare, and 0 with the passivant. The stack was built round an H atom at this site, so a larger passivant may have less room than one that was there as the insulator grew.", "HSE06": -1.67, "HISS": -1.91, "r²SCAN": -1.95}, {"member": "F", "note": "At mid-gap HSE06 has the charge +1 when bare, and 0 with the passivant. The stack was built round an H atom at this site, so a larger passivant may have less room than one that was there as the insulator grew.", "HSE06": -3.91, "HISS": -4.18, "r²SCAN": -4.09}, {"member": "H", "note": "At mid-gap HSE06 has the charge +1 when bare, and 0 with the passivant.", "HSE06": -0.68, "HISS": -0.82, "r²SCAN": -0.73}, {"member": "NH₂", "note": "At mid-gap HSE06 has the charge +1 when bare, and 0 with the passivant. The stack was built round an H atom at this site, so a larger passivant may have less room than one that was there as the insulator grew.", "HSE06": -1.77, "HISS": -2.06, "r²SCAN": -1.94}, {"member": "OH", "note": "At mid-gap HSE06 has the charge +1 when bare, and 0 with the passivant. The stack was built round an H atom at this site, so a larger passivant may have less room than one that was there as the insulator grew.", "HSE06": -3.53, "HISS": -3.83, "r²SCAN": -3.69}, {"member": "P in place of the Ge", "note": "At mid-gap HSE06 has the charge +1 when bare, and 0 with the passivant. With the passivant: In HSE06's charge +2 and +1 every held start rebonded, so that the defect left the site at which it was made, or spread into the glass. A level to a charge that stayed includes that rearrangement, which needn't be undone when the carrier returns.", "HSE06": -0.92, "HISS": -0.99, "r²SCAN": -0.9}, {"member": "Sb in place of the Ge", "note": "At mid-gap HSE06 has the charge +1 when bare, and 0 with the passivant.", "HSE06": -0.16, "HISS": -0.21, "r²SCAN": -0.33}], "agreement": {"margin": 0.05, "all methods": {"on_each_member's_sign": {"agree": 8, "disagree": 0}, "on_each_pair's_order": {"agree": 27, "disagree": 0, "too_close_to_tell": 1}}, "HISS against HSE06": {"on_each_member's_sign": {"agree": 8, "disagree": 0}, "on_each_pair's_order": {"agree": 28, "disagree": 0}, "mean_difference": -0.186, "mean_absolute_difference_as_percent_of_the_mean_size": 10.1, "mean_absolute_difference_in_changes_between_members_as_percent_of_their_mean_size": 7.6}, "r²SCAN against HSE06": {"on_each_member's_sign": {"agree": 8, "disagree": 0}, "on_each_pair's_order": {"agree": 27, "disagree": 0, "too_close_to_tell": 1}, "mean_difference": -0.114, "mean_absolute_difference_as_percent_of_the_mean_size": 7.5, "mean_absolute_difference_in_changes_between_members_as_percent_of_their_mean_size": 8.8}}}, {"quantity": "the level +2/+1 with the passivant, in eV over the valence edge of Ge", "methods_and_checks": ["Plane-wave PAW DFT, with waves that fade out about a cutoff of 510 eV and end at 561, the one k-point (¼, ¼, ¼) and 0.01 eV of Gaussian smearing. The meta-GGA r²SCAN and the screened hybrid HSE06 each relaxed all the atoms, at a fixed lattice. The learned potential PET-MAD proposed the forms. Each defect is in its lowest held charge, and a group such as OH is whole unless a note says otherwise. A layer's band edges are calculated apart, in the same functional on a k-mesh, and lined up by the potential at its inner atoms. They are the bulk material's, and lack a thin layer's confinement, though a monolayer's are those of the lone sheet. A crystal's have r²SCAN's shift from spin–orbit coupling, which nothing else has, and a glass's lie in the tails of its bands. Against 10 measured activation energies of H₂'s reaction with dangling bonds and of the H's loss, with zero-point terms, HSE06 was 0.35 eV off on average (16% of their size). That missed our marks, but beat predicting no change between like cases. The others' mean misses were: HISS 0.36 eV (17%), r²SCAN 0.39 eV (18%). At the Si and Ge of a channel, its barriers counted from H₂ in the gas were on average 0.33 eV too low (21%), and its energies to free an H atom 0.48 eV too high (18%). Some of the measured barriers count from H₂ dissolved in the oxide, which could move that first error by 0.1 eV (6%) either way. Those are all in Si, SiGe, SiC or SiO₂, and no other material's, passivant's or step's energy was checked. r²SCAN's anharmonic X–H stretches were on average 2.6% from 12 measured ones, some of them on free surfaces. That failed our check, as it did no better between like cases than predicting no change. Against 10 measured levels of dangling bonds at Si and SiC under SiO₂, HSE06 was 0.58 eV off on average (28% of the gap). That failed our check, as it did no better between like cases than predicting no change. On Si its +1/0 levels were on average 0.31 eV too low (28%), and its 0/−1 levels 0.13 eV too high (12%). On SiC those of a C adatom over a second-layer C, which may not be the measured centre, were 2.01 eV too high (62%). Against 46 measured levels of main-group defects in bulk crystals, placed in the middle of such stacks' channels, HSE06 gave a value for 43, and was 0.13 eV off on average (7% of the gap). That missed our marks, but beat predicting no change between like cases. Against 24 measured levels of transition metals placed likewise, HSE06 was 0.18 eV off on average (13% of the gap). That passed our check. Against 9 measured levels in insulators, which are less surely assigned, HSE06 gave a value for 7, and was 0.54 eV off on average (8% of the insulator's calculated gap), mostly too low. That missed our marks, but beat predicting no change between like cases. Against 36 measured valence offsets at insulators, HSE06 was 0.73 eV off on average (36% of their size), mostly too low. That missed our marks, but beat predicting no change between like cases. HSE06's isotropic hyperfine couplings were a median of 22% from 9 measured ones. That missed our marks, but beat predicting no change between like cases. For GeO₂ on Ge(001) (model 2), the HSE06 barrier for holes from Ge into amorphous GeO₂, as a mean over its interfaces, is 0.71 eV (18%) under the median of 3 laboratories' measurements, which span 0.9 eV. "], "members": [{"member": "B in place of the Ge", "note": "In HSE06 these two charges are never the lowest together. With the passivant: In r²SCAN charge +2 lies 1.00 eV lower, by its relaxation alone, once the defect has moved to a site nearby, which isn't counted here. With the passivant: In r²SCAN charge +1 lies 1.01 eV lower, by its relaxation alone, once the defect has moved to a site nearby, which isn't counted here.", "HSE06": -0.34, "HISS": -0.24, "TASK": -0.54, "r²SCAN": -0.53}, {"member": "P in place of the Ge", "note": "In HSE06 these two charges are never the lowest together. With the passivant: In HSE06's charge +2 and +1 every held start rebonded, so that the defect left the site at which it was made, or spread into the glass. A level to a charge that stayed includes that rearrangement, which needn't be undone when the carrier returns.", "HSE06": 0.34, "HISS": 0.53, "TASK": 0.17, "r²SCAN": 0.11}], "agreement": {"margin": 0.05, "HISS against HSE06": {"on_each_member's_sign": {"agree": 2, "disagree": 0}, "on_each_pair's_order": {"agree": 1, "disagree": 0}, "mean_difference": 0.145, "mean_absolute_difference_as_percent_of_the_mean_size": 42.6, "mean_absolute_difference_in_changes_between_members_as_percent_of_their_mean_size": 13.2}, "TASK against HSE06": {"on_each_member's_sign": {"agree": 2, "disagree": 0}, "on_each_pair's_order": {"agree": 1, "disagree": 0}, "mean_difference": -0.185, "mean_absolute_difference_as_percent_of_the_mean_size": 54.4, "mean_absolute_difference_in_changes_between_members_as_percent_of_their_mean_size": 4.4}, "r²SCAN against HSE06": {"on_each_member's_sign": {"agree": 2, "disagree": 0}, "on_each_pair's_order": {"agree": 1, "disagree": 0}, "mean_difference": -0.21, "mean_absolute_difference_as_percent_of_the_mean_size": 61.8, "mean_absolute_difference_in_changes_between_members_as_percent_of_their_mean_size": 5.9}}}, {"quantity": "the level +2/0 with the passivant, in eV over the valence edge of Ge", "methods_and_checks": ["Plane-wave PAW DFT, with waves that fade out about a cutoff of 510 eV and end at 561, the one k-point (¼, ¼, ¼) and 0.01 eV of Gaussian smearing. The meta-GGA r²SCAN and the screened hybrid HSE06 each relaxed all the atoms, at a fixed lattice. The learned potential PET-MAD proposed the forms. Each defect is in its lowest held charge, and a group such as OH is whole unless a note says otherwise. A layer's band edges are calculated apart, in the same functional on a k-mesh, and lined up by the potential at its inner atoms. They are the bulk material's, and lack a thin layer's confinement, though a monolayer's are those of the lone sheet. A crystal's have r²SCAN's shift from spin–orbit coupling, which nothing else has, and a glass's lie in the tails of its bands. Against 10 measured activation energies of H₂'s reaction with dangling bonds and of the H's loss, with zero-point terms, HSE06 was 0.35 eV off on average (16% of their size). That missed our marks, but beat predicting no change between like cases. The others' mean misses were: HISS 0.36 eV (17%), r²SCAN 0.39 eV (18%). At the Si and Ge of a channel, its barriers counted from H₂ in the gas were on average 0.33 eV too low (21%), and its energies to free an H atom 0.48 eV too high (18%). Some of the measured barriers count from H₂ dissolved in the oxide, which could move that first error by 0.1 eV (6%) either way. Those are all in Si, SiGe, SiC or SiO₂, and no other material's, passivant's or step's energy was checked. r²SCAN's anharmonic X–H stretches were on average 2.6% from 12 measured ones, some of them on free surfaces. That failed our check, as it did no better between like cases than predicting no change. Against 10 measured levels of dangling bonds at Si and SiC under SiO₂, HSE06 was 0.58 eV off on average (28% of the gap). That failed our check, as it did no better between like cases than predicting no change. On Si its +1/0 levels were on average 0.31 eV too low (28%), and its 0/−1 levels 0.13 eV too high (12%). On SiC those of a C adatom over a second-layer C, which may not be the measured centre, were 2.01 eV too high (62%). Against 46 measured levels of main-group defects in bulk crystals, placed in the middle of such stacks' channels, HSE06 gave a value for 43, and was 0.13 eV off on average (7% of the gap). That missed our marks, but beat predicting no change between like cases. Against 24 measured levels of transition metals placed likewise, HSE06 was 0.18 eV off on average (13% of the gap). That passed our check. Against 9 measured levels in insulators, which are less surely assigned, HSE06 gave a value for 7, and was 0.54 eV off on average (8% of the insulator's calculated gap), mostly too low. That missed our marks, but beat predicting no change between like cases. Against 36 measured valence offsets at insulators, HSE06 was 0.73 eV off on average (36% of their size), mostly too low. That missed our marks, but beat predicting no change between like cases. HSE06's isotropic hyperfine couplings were a median of 22% from 9 measured ones. That missed our marks, but beat predicting no change between like cases. For GeO₂ on Ge(001) (model 2), the HSE06 barrier for holes from Ge into amorphous GeO₂, as a mean over its interfaces, is 0.71 eV (18%) under the median of 3 laboratories' measurements, which span 0.9 eV. "], "members": [{"member": "B in place of the Ge", "note": "With the passivant: In r²SCAN charge +2 lies 1.00 eV lower, by its relaxation alone, once the defect has moved to a site nearby, which isn't counted here. With the passivant: In r²SCAN charge +1 lies 1.01 eV lower, by its relaxation alone, once the defect has moved to a site nearby, which isn't counted here.", "HSE06": -0.77, "HISS": -0.67, "TASK": -1.0, "r²SCAN": -0.9}, {"member": "P in place of the Ge", "note": "With the passivant: In HSE06's charge +2 and +1 every held start rebonded, so that the defect left the site at which it was made, or spread into the glass. A level to a charge that stayed includes that rearrangement, which needn't be undone when the carrier returns.", "HSE06": 0.14, "HISS": 0.24, "TASK": -0.24, "r²SCAN": -0.09}], "agreement": {"margin": 0.05, "HISS against HSE06": {"on_each_member's_sign": {"agree": 2, "disagree": 0}, "on_each_pair's_order": {"agree": 1, "disagree": 0}, "mean_difference": 0.1, "mean_absolute_difference_as_percent_of_the_mean_size": 22.0, "mean_absolute_difference_in_changes_between_members_as_percent_of_their_mean_size": 0.0}, "TASK against HSE06": {"on_each_member's_sign": {"agree": 1, "disagree": 1}, "on_each_pair's_order": {"agree": 1, "disagree": 0}, "mean_difference": -0.305, "mean_absolute_difference_as_percent_of_the_mean_size": 67.0, "mean_absolute_difference_in_changes_between_members_as_percent_of_their_mean_size": 16.5}, "r²SCAN against HSE06": {"on_each_member's_sign": {"agree": 1, "disagree": 1}, "on_each_pair's_order": {"agree": 1, "disagree": 0}, "mean_difference": -0.18, "mean_absolute_difference_as_percent_of_the_mean_size": 39.6, "mean_absolute_difference_in_changes_between_members_as_percent_of_their_mean_size": 11.0}}}, {"quantity": "the level +1/0 with the passivant, in eV over the valence edge of Ge", "methods_and_checks": ["Plane-wave PAW DFT, with waves that fade out about a cutoff of 510 eV and end at 561, the one k-point (¼, ¼, ¼) and 0.01 eV of Gaussian smearing. The meta-GGA r²SCAN and the screened hybrid HSE06 each relaxed all the atoms, at a fixed lattice. The learned potential PET-MAD proposed the forms. Each defect is in its lowest held charge, and a group such as OH is whole unless a note says otherwise. A layer's band edges are calculated apart, in the same functional on a k-mesh, and lined up by the potential at its inner atoms. They are the bulk material's, and lack a thin layer's confinement, though a monolayer's are those of the lone sheet. A crystal's have r²SCAN's shift from spin–orbit coupling, which nothing else has, and a glass's lie in the tails of its bands. Against 10 measured activation energies of H₂'s reaction with dangling bonds and of the H's loss, with zero-point terms, HSE06 was 0.35 eV off on average (16% of their size). That missed our marks, but beat predicting no change between like cases. The others' mean misses were: HISS 0.36 eV (17%), r²SCAN 0.39 eV (18%). At the Si and Ge of a channel, its barriers counted from H₂ in the gas were on average 0.33 eV too low (21%), and its energies to free an H atom 0.48 eV too high (18%). Some of the measured barriers count from H₂ dissolved in the oxide, which could move that first error by 0.1 eV (6%) either way. Those are all in Si, SiGe, SiC or SiO₂, and no other material's, passivant's or step's energy was checked. r²SCAN's anharmonic X–H stretches were on average 2.6% from 12 measured ones, some of them on free surfaces. That failed our check, as it did no better between like cases than predicting no change. Against 10 measured levels of dangling bonds at Si and SiC under SiO₂, HSE06 was 0.58 eV off on average (28% of the gap). That failed our check, as it did no better between like cases than predicting no change. On Si its +1/0 levels were on average 0.31 eV too low (28%), and its 0/−1 levels 0.13 eV too high (12%). On SiC those of a C adatom over a second-layer C, which may not be the measured centre, were 2.01 eV too high (62%). Against 46 measured levels of main-group defects in bulk crystals, placed in the middle of such stacks' channels, HSE06 gave a value for 43, and was 0.13 eV off on average (7% of the gap). That missed our marks, but beat predicting no change between like cases. Against 24 measured levels of transition metals placed likewise, HSE06 was 0.18 eV off on average (13% of the gap). That passed our check. Against 9 measured levels in insulators, which are less surely assigned, HSE06 gave a value for 7, and was 0.54 eV off on average (8% of the insulator's calculated gap), mostly too low. That missed our marks, but beat predicting no change between like cases. Against 36 measured valence offsets at insulators, HSE06 was 0.73 eV off on average (36% of their size), mostly too low. That missed our marks, but beat predicting no change between like cases. HSE06's isotropic hyperfine couplings were a median of 22% from 9 measured ones. That missed our marks, but beat predicting no change between like cases. For GeO₂ on Ge(001) (model 2), the HSE06 barrier for holes from Ge into amorphous GeO₂, as a mean over its interfaces, is 0.71 eV (18%) under the median of 3 laboratories' measurements, which span 0.9 eV. "], "members": [{"member": "B in place of the Ge", "note": "In HSE06 these two charges are never the lowest together. With the passivant: In r²SCAN charge +2 lies 1.00 eV lower, by its relaxation alone, once the defect has moved to a site nearby, which isn't counted here. With the passivant: In r²SCAN charge +1 lies 1.01 eV lower, by its relaxation alone, once the defect has moved to a site nearby, which isn't counted here.", "HSE06": -1.19, "HISS": -1.11, "TASK": -1.46, "r²SCAN": -1.28}, {"member": "P in place of the Ge", "note": "In HSE06 these two charges are never the lowest together. With the passivant: In HSE06's charge +2 and +1 every held start rebonded, so that the defect left the site at which it was made, or spread into the glass. A level to a charge that stayed includes that rearrangement, which needn't be undone when the carrier returns.", "HSE06": -0.07, "HISS": -0.04, "TASK": -0.65, "r²SCAN": -0.29}], "agreement": {"margin": 0.05, "HISS against HSE06": {"on_each_member's_sign": {"agree": 1, "disagree": 0, "too_close_to_tell": 1}, "on_each_pair's_order": {"agree": 1, "disagree": 0}, "mean_difference": 0.055, "mean_absolute_difference_as_percent_of_the_mean_size": 8.7, "mean_absolute_difference_in_changes_between_members_as_percent_of_their_mean_size": 4.5}, "TASK against HSE06": {"on_each_member's_sign": {"agree": 2, "disagree": 0}, "on_each_pair's_order": {"agree": 1, "disagree": 0}, "mean_difference": -0.425, "mean_absolute_difference_as_percent_of_the_mean_size": 67.5, "mean_absolute_difference_in_changes_between_members_as_percent_of_their_mean_size": 27.7}, "r²SCAN against HSE06": {"on_each_member's_sign": {"agree": 2, "disagree": 0}, "on_each_pair's_order": {"agree": 1, "disagree": 0}, "mean_difference": -0.155, "mean_absolute_difference_as_percent_of_the_mean_size": 24.6, "mean_absolute_difference_in_changes_between_members_as_percent_of_their_mean_size": 11.6}}}, {"quantity": "the binding energy against the free atoms or radicals, in eV, with the Fermi level at mid-gap in Ge", "methods_and_checks": ["Plane-wave PAW DFT, with waves that fade out about a cutoff of 510 eV and end at 561, the one k-point (¼, ¼, ¼) and 0.01 eV of Gaussian smearing. The meta-GGA r²SCAN and the screened hybrid HSE06 each relaxed all the atoms, at a fixed lattice. The learned potential PET-MAD proposed the forms. Each defect is in its lowest held charge, and a group such as OH is whole unless a note says otherwise. A layer's band edges are calculated apart, in the same functional on a k-mesh, and lined up by the potential at its inner atoms. They are the bulk material's, and lack a thin layer's confinement, though a monolayer's are those of the lone sheet. A crystal's have r²SCAN's shift from spin–orbit coupling, which nothing else has, and a glass's lie in the tails of its bands. Against 10 measured activation energies of H₂'s reaction with dangling bonds and of the H's loss, with zero-point terms, HSE06 was 0.35 eV off on average (16% of their size). That missed our marks, but beat predicting no change between like cases. The others' mean misses were: HISS 0.36 eV (17%), r²SCAN 0.39 eV (18%). At the Si and Ge of a channel, its barriers counted from H₂ in the gas were on average 0.33 eV too low (21%), and its energies to free an H atom 0.48 eV too high (18%). Some of the measured barriers count from H₂ dissolved in the oxide, which could move that first error by 0.1 eV (6%) either way. Those are all in Si, SiGe, SiC or SiO₂, and no other material's, passivant's or step's energy was checked. r²SCAN's anharmonic X–H stretches were on average 2.6% from 12 measured ones, some of them on free surfaces. That failed our check, as it did no better between like cases than predicting no change. Against 10 measured levels of dangling bonds at Si and SiC under SiO₂, HSE06 was 0.58 eV off on average (28% of the gap). That failed our check, as it did no better between like cases than predicting no change. On Si its +1/0 levels were on average 0.31 eV too low (28%), and its 0/−1 levels 0.13 eV too high (12%). On SiC those of a C adatom over a second-layer C, which may not be the measured centre, were 2.01 eV too high (62%). Against 46 measured levels of main-group defects in bulk crystals, placed in the middle of such stacks' channels, HSE06 gave a value for 43, and was 0.13 eV off on average (7% of the gap). That missed our marks, but beat predicting no change between like cases. Against 24 measured levels of transition metals placed likewise, HSE06 was 0.18 eV off on average (13% of the gap). That passed our check. Against 9 measured levels in insulators, which are less surely assigned, HSE06 gave a value for 7, and was 0.54 eV off on average (8% of the insulator's calculated gap), mostly too low. That missed our marks, but beat predicting no change between like cases. Against 36 measured valence offsets at insulators, HSE06 was 0.73 eV off on average (36% of their size), mostly too low. That missed our marks, but beat predicting no change between like cases. HSE06's isotropic hyperfine couplings were a median of 22% from 9 measured ones. That missed our marks, but beat predicting no change between like cases. For GeO₂ on Ge(001) (model 2), the HSE06 barrier for holes from Ge into amorphous GeO₂, as a mean over its interfaces, is 0.71 eV (18%) under the median of 3 laboratories' measurements, which span 0.9 eV. "], "members": [{"member": "Cl", "note": "At mid-gap HSE06 has the charge +1 when bare, and 0 with the passivant. The stack was built round an H atom at this site, so a larger passivant may have less room than one that was there as the insulator grew.", "HSE06": 2.97, "HISS": 3.11, "r²SCAN": 3.24}, {"member": "F", "note": "At mid-gap HSE06 has the charge +1 when bare, and 0 with the passivant. The stack was built round an H atom at this site, so a larger passivant may have less room than one that was there as the insulator grew.", "HSE06": 4.68, "HISS": 4.83, "r²SCAN": 4.94}, {"member": "H", "note": "At mid-gap HSE06 has the charge +1 when bare, and 0 with the passivant.", "HSE06": 2.95, "HISS": 3.08, "r²SCAN": 3.06}, {"member": "NH₂", "note": "At mid-gap HSE06 has the charge +1 when bare, and 0 with the passivant. The stack was built round an H atom at this site, so a larger passivant may have less room than one that was there as the insulator grew.", "HSE06": 3.25, "HISS": 3.41, "r²SCAN": 3.42}, {"member": "OH", "note": "At mid-gap HSE06 has the charge +1 when bare, and 0 with the passivant. The stack was built round an H atom at this site, so a larger passivant may have less room than one that was there as the insulator grew.", "HSE06": 3.92, "HISS": 4.06, "r²SCAN": 4.14}], "agreement": {"margin": 0.05, "all methods": {"on_each_member's_sign": {"agree": 5, "disagree": 0}, "on_each_pair's_order": {"agree": 9, "disagree": 0, "too_close_to_tell": 1}}, "HISS against HSE06": {"on_each_member's_sign": {"agree": 5, "disagree": 0}, "on_each_pair's_order": {"agree": 9, "disagree": 0, "too_close_to_tell": 1}, "mean_difference": 0.144, "mean_absolute_difference_as_percent_of_the_mean_size": 4.1, "mean_absolute_difference_in_changes_between_members_as_percent_of_their_mean_size": 1.6}, "r²SCAN against HSE06": {"on_each_member's_sign": {"agree": 5, "disagree": 0}, "on_each_pair's_order": {"agree": 9, "disagree": 0, "too_close_to_tell": 1}, "mean_difference": 0.206, "mean_absolute_difference_as_percent_of_the_mean_size": 5.8, "mean_absolute_difference_in_changes_between_members_as_percent_of_their_mean_size": 9.3}}}]}